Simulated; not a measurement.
{"series": "A radical breaks one of a surface atom's bonds (the surface: α-quartz SiO₂(0001) with 9.7 F per nm²; the site: 1; the bond: to *O (a back bond); the atom's end groups: F₃; the atom's bonds to the solid: 1; the atom that the radical attacks: the reacting one; the earlier steps: 1 × HF)", "what_changes": "the etchant", "about": "These values are gathered from the members' own records, and the series may have further members that aren't given here. A pair of members is compared in the methods that have both. The methods disagree on it if two put it in opposite orders, each by more than any stated margin, and it's otherwise too close to tell if one is within that margin. Signs are counted likewise. A percentage is null where the mean size is within the margin. Agreement between methods doesn't show that they're right.", "quantities": [{"quantity": "the barrier from the lowest earlier minimum on the surface to the saddle, in eV", "methods_and_checks": ["Plane-wave PAW DFT on slabs in the DFT code, with no zero-point terms. A learned potential proposed the structures, r²SCAN+rVV10 converged them, and any other method is a single point on those. For five abstractions of H from silanes and germane by H or Br atoms in the gas, whose measured activation energies are 0.03 to 0.22 eV, r²SCAN+rVV10 and HSE06-D3(BJ) gave no barrier, and CCSD(T) on r²SCAN+rVV10's paths was 67% too low, so all missed our mark. The highest step of one atom's removal didn't predict the measured activation energies of eight whole etches of Si and SiO₂, and missed our mark. Three of those, all by halogens or their atoms, had a stage for which no path to a stable product was found, and the other five were off by 0.8 eV on average (about 80%). RPBE has no dispersion term, so can put a state that dispersion binds, as it does a large adsorbed molecule, far too high. The methods' agreement is therefore also counted without it. A value “on a cluster” is a hybrid's on the slab, corrected to the named method on a cluster that is cut from it, and so isn't independent of that hybrid's."], "members": [{"member": "Cl", "note": "Its own record lists a doubt.", "r²SCAN+rVV10": 1.32, "CCSD(T) on a cluster": 2.06, "HSE06-D3(BJ)": 1.63, "rev-vdW-DF2": 1.13, "RPBE": 1.13, "ωB97M-V on a cluster": 1.76}, {"member": "F", "note": "Its own record lists a doubt.", "r²SCAN+rVV10": 0.19, "CCSD(T) on a cluster": 0.72, "HSE06-D3(BJ)": 0.44, "rev-vdW-DF2": -0.03, "RPBE": 0.17, "ωB97M-V on a cluster": 0.51}], "agreement": {"margin": 0.03, "all methods but CCSD(T) on a cluster and RPBE and ωB97M-V on a cluster": {"on_each_member's_sign": {"agree": 1, "disagree": 0, "too_close_to_tell": 1}, "on_each_pair's_order": {"agree": 1, "disagree": 0}}, "all methods": {"on_each_member's_sign": {"agree": 1, "disagree": 0, "too_close_to_tell": 1}, "on_each_pair's_order": {"agree": 1, "disagree": 0}}, "HSE06-D3(BJ) against r²SCAN+rVV10": {"on_each_member's_sign": {"agree": 2, "disagree": 0}, "on_each_pair's_order": {"agree": 1, "disagree": 0}, "mean_difference": 0.28, "mean_absolute_difference_as_percent_of_the_mean_size": 37.1, "mean_absolute_difference_in_changes_between_members_as_percent_of_their_mean_size": 5.3}, "rev-vdW-DF2 against r²SCAN+rVV10": {"on_each_member's_sign": {"agree": 1, "disagree": 0, "too_close_to_tell": 1}, "on_each_pair's_order": {"agree": 1, "disagree": 0}, "mean_difference": -0.205, "mean_absolute_difference_as_percent_of_the_mean_size": 27.2, "mean_absolute_difference_in_changes_between_members_as_percent_of_their_mean_size": 2.7}, "CCSD(T) on a cluster against r²SCAN+rVV10": {"on_each_member's_sign": {"agree": 2, "disagree": 0}, "on_each_pair's_order": {"agree": 1, "disagree": 0}, "mean_difference": 0.635, "mean_absolute_difference_as_percent_of_the_mean_size": 84.1, "mean_absolute_difference_in_changes_between_members_as_percent_of_their_mean_size": 18.6}, "RPBE against r²SCAN+rVV10": {"on_each_member's_sign": {"agree": 2, "disagree": 0}, "on_each_pair's_order": {"agree": 1, "disagree": 0}, "mean_difference": -0.105, "mean_absolute_difference_as_percent_of_the_mean_size": 13.9, "mean_absolute_difference_in_changes_between_members_as_percent_of_their_mean_size": 15.0}, "ωB97M-V on a cluster against r²SCAN+rVV10": {"on_each_member's_sign": {"agree": 2, "disagree": 0}, "on_each_pair's_order": {"agree": 1, "disagree": 0}, "mean_difference": 0.38, "mean_absolute_difference_as_percent_of_the_mean_size": 50.3, "mean_absolute_difference_in_changes_between_members_as_percent_of_their_mean_size": 10.6}}}, {"quantity": "the largest rise on the whole way from the reactants to the products, any desorption included, in eV", "methods_and_checks": ["Plane-wave PAW DFT on slabs in the DFT code, with no zero-point terms. A learned potential proposed the structures, r²SCAN+rVV10 converged them, and any other method is a single point on those. For five abstractions of H from silanes and germane by H or Br atoms in the gas, whose measured activation energies are 0.03 to 0.22 eV, r²SCAN+rVV10 and HSE06-D3(BJ) gave no barrier, and CCSD(T) on r²SCAN+rVV10's paths was 67% too low, so all missed our mark. The highest step of one atom's removal didn't predict the measured activation energies of eight whole etches of Si and SiO₂, and missed our mark. Three of those, all by halogens or their atoms, had a stage for which no path to a stable product was found, and the other five were off by 0.8 eV on average (about 80%). RPBE has no dispersion term, so can put a state that dispersion binds, as it does a large adsorbed molecule, far too high. The methods' agreement is therefore also counted without it. A value “on a cluster” is a hybrid's on the slab, corrected to the named method on a cluster that is cut from it, and so isn't independent of that hybrid's."], "members": [{"member": "Cl", "note": "Its own record lists a doubt.", "r²SCAN+rVV10": 1.54, "CCSD(T) on a cluster": 2.06, "HSE06-D3(BJ)": 1.63, "rev-vdW-DF2": 1.32, "RPBE": 1.23, "ωB97M-V on a cluster": 1.76}, {"member": "F", "note": "Its own record lists a doubt.", "r²SCAN+rVV10": 0.49, "CCSD(T) on a cluster": 0.76, "HSE06-D3(BJ)": 0.44, "rev-vdW-DF2": 0.35, "RPBE": 0.17, "ωB97M-V on a cluster": 0.51}], "agreement": {"margin": 0.03, "all methods but CCSD(T) on a cluster and RPBE and ωB97M-V on a cluster": {"on_each_member's_sign": {"agree": 2, "disagree": 0}, "on_each_pair's_order": {"agree": 1, "disagree": 0}}, "all methods": {"on_each_member's_sign": {"agree": 2, "disagree": 0}, "on_each_pair's_order": {"agree": 1, "disagree": 0}}, "HSE06-D3(BJ) against r²SCAN+rVV10": {"on_each_member's_sign": {"agree": 2, "disagree": 0}, "on_each_pair's_order": {"agree": 1, "disagree": 0}, "mean_difference": 0.02, "mean_absolute_difference_as_percent_of_the_mean_size": 6.9, "mean_absolute_difference_in_changes_between_members_as_percent_of_their_mean_size": 13.3}, "rev-vdW-DF2 against r²SCAN+rVV10": {"on_each_member's_sign": {"agree": 2, "disagree": 0}, "on_each_pair's_order": {"agree": 1, "disagree": 0}, "mean_difference": -0.18, "mean_absolute_difference_as_percent_of_the_mean_size": 17.7, "mean_absolute_difference_in_changes_between_members_as_percent_of_their_mean_size": 7.6}, "CCSD(T) on a cluster against r²SCAN+rVV10": {"on_each_member's_sign": {"agree": 2, "disagree": 0}, "on_each_pair's_order": {"agree": 1, "disagree": 0}, "mean_difference": 0.395, "mean_absolute_difference_as_percent_of_the_mean_size": 38.9, "mean_absolute_difference_in_changes_between_members_as_percent_of_their_mean_size": 23.8}, "RPBE against r²SCAN+rVV10": {"on_each_member's_sign": {"agree": 2, "disagree": 0}, "on_each_pair's_order": {"agree": 1, "disagree": 0}, "mean_difference": -0.315, "mean_absolute_difference_as_percent_of_the_mean_size": 31.0, "mean_absolute_difference_in_changes_between_members_as_percent_of_their_mean_size": 1.0}, "ωB97M-V on a cluster against r²SCAN+rVV10": {"on_each_member's_sign": {"agree": 2, "disagree": 0}, "on_each_pair's_order": {"agree": 1, "disagree": 0}, "mean_difference": 0.12, "mean_absolute_difference_as_percent_of_the_mean_size": 11.8, "mean_absolute_difference_in_changes_between_members_as_percent_of_their_mean_size": 19.0}}}, {"quantity": "the saddle's energy from the gas, in eV", "methods_and_checks": ["Plane-wave PAW DFT on slabs in the DFT code, with no zero-point terms. A learned potential proposed the structures, r²SCAN+rVV10 converged them, and any other method is a single point on those. For five abstractions of H from silanes and germane by H or Br atoms in the gas, whose measured activation energies are 0.03 to 0.22 eV, r²SCAN+rVV10 and HSE06-D3(BJ) gave no barrier, and CCSD(T) on r²SCAN+rVV10's paths was 67% too low, so all missed our mark. The highest step of one atom's removal didn't predict the measured activation energies of eight whole etches of Si and SiO₂, and missed our mark. Three of those, all by halogens or their atoms, had a stage for which no path to a stable product was found, and the other five were off by 0.8 eV on average (about 80%). RPBE has no dispersion term, so can put a state that dispersion binds, as it does a large adsorbed molecule, far too high. The methods' agreement is therefore also counted without it. A value “on a cluster” is a hybrid's on the slab, corrected to the named method on a cluster that is cut from it, and so isn't independent of that hybrid's."], "members": [{"member": "Cl", "note": "Its own record lists a doubt.", "r²SCAN+rVV10": 1.13, "CCSD(T) on a cluster": 1.92, "HSE06-D3(BJ)": 1.47, "rev-vdW-DF2": 0.98, "RPBE": 1.23, "ωB97M-V on a cluster": 1.6}, {"member": "F", "note": "Its own record lists a doubt.", "r²SCAN+rVV10": 0.06, "CCSD(T) on a cluster": 0.76, "HSE06-D3(BJ)": 0.43, "rev-vdW-DF2": -0.2, "RPBE": 0.16, "ωB97M-V on a cluster": 0.49}], "agreement": {"margin": 0.03, "all methods but CCSD(T) on a cluster and RPBE and ωB97M-V on a cluster": {"on_each_member's_sign": {"agree": 1, "disagree": 1}, "on_each_pair's_order": {"agree": 1, "disagree": 0}}, "all methods": {"on_each_member's_sign": {"agree": 1, "disagree": 1}, "on_each_pair's_order": {"agree": 1, "disagree": 0}}, "HSE06-D3(BJ) against r²SCAN+rVV10": {"on_each_member's_sign": {"agree": 2, "disagree": 0}, "on_each_pair's_order": {"agree": 1, "disagree": 0}, "mean_difference": 0.355, "mean_absolute_difference_as_percent_of_the_mean_size": 59.7, "mean_absolute_difference_in_changes_between_members_as_percent_of_their_mean_size": 2.8}, "rev-vdW-DF2 against r²SCAN+rVV10": {"on_each_member's_sign": {"agree": 1, "disagree": 1}, "on_each_pair's_order": {"agree": 1, "disagree": 0}, "mean_difference": -0.205, "mean_absolute_difference_as_percent_of_the_mean_size": 34.5, "mean_absolute_difference_in_changes_between_members_as_percent_of_their_mean_size": 10.3}, "CCSD(T) on a cluster against r²SCAN+rVV10": {"on_each_member's_sign": {"agree": 2, "disagree": 0}, "on_each_pair's_order": {"agree": 1, "disagree": 0}, "mean_difference": 0.745, "mean_absolute_difference_as_percent_of_the_mean_size": 125.2, "mean_absolute_difference_in_changes_between_members_as_percent_of_their_mean_size": 8.4}, "RPBE against r²SCAN+rVV10": {"on_each_member's_sign": {"agree": 2, "disagree": 0}, "on_each_pair's_order": {"agree": 1, "disagree": 0}, "mean_difference": 0.1, "mean_absolute_difference_as_percent_of_the_mean_size": 16.8, "mean_absolute_difference_in_changes_between_members_as_percent_of_their_mean_size": 0.0}, "ωB97M-V on a cluster against r²SCAN+rVV10": {"on_each_member's_sign": {"agree": 2, "disagree": 0}, "on_each_pair's_order": {"agree": 1, "disagree": 0}, "mean_difference": 0.45, "mean_absolute_difference_as_percent_of_the_mean_size": 75.6, "mean_absolute_difference_in_changes_between_members_as_percent_of_their_mean_size": 3.7}}}, {"quantity": "the adsorption energy, in eV", "methods_and_checks": ["Plane-wave PAW DFT on slabs in the DFT code, with no zero-point terms. A learned potential proposed the structures, r²SCAN+rVV10 converged them, and any other method is a single point on those. For five abstractions of H from silanes and germane by H or Br atoms in the gas, whose measured activation energies are 0.03 to 0.22 eV, r²SCAN+rVV10 and HSE06-D3(BJ) gave no barrier, and CCSD(T) on r²SCAN+rVV10's paths was 67% too low, so all missed our mark. The highest step of one atom's removal didn't predict the measured activation energies of eight whole etches of Si and SiO₂, and missed our mark. Three of those, all by halogens or their atoms, had a stage for which no path to a stable product was found, and the other five were off by 0.8 eV on average (about 80%). RPBE has no dispersion term, so can put a state that dispersion binds, as it does a large adsorbed molecule, far too high. The methods' agreement is therefore also counted without it. A value “on a cluster” is a hybrid's on the slab, corrected to the named method on a cluster that is cut from it, and so isn't independent of that hybrid's."], "members": [{"member": "Cl", "note": "Its own record lists a doubt.", "r²SCAN+rVV10": -0.19, "CCSD(T) on a cluster": -0.14, "HSE06-D3(BJ)": -0.16, "rev-vdW-DF2": -0.15, "RPBE": 0.09, "ωB97M-V on a cluster": -0.15}, {"member": "F", "note": "Its own record lists a doubt.", "r²SCAN+rVV10": -0.13, "CCSD(T) on a cluster": 0.04, "HSE06-D3(BJ)": -0.01, "rev-vdW-DF2": -0.17, "RPBE": -0.01, "ωB97M-V on a cluster": -0.02}], "agreement": {"margin": 0.03, "all methods but CCSD(T) on a cluster and RPBE and ωB97M-V on a cluster": {"on_each_member's_sign": {"agree": 1, "disagree": 0, "too_close_to_tell": 1}, "on_each_pair's_order": {"agree": 0, "disagree": 0, "too_close_to_tell": 1}}, "all methods": {"on_each_member's_sign": {"agree": 0, "disagree": 2}, "on_each_pair's_order": {"agree": 0, "disagree": 1}}, "HSE06-D3(BJ) against r²SCAN+rVV10": {"on_each_member's_sign": {"agree": 1, "disagree": 0, "too_close_to_tell": 1}, "on_each_pair's_order": {"agree": 1, "disagree": 0}, "mean_difference": 0.075, "mean_absolute_difference_as_percent_of_the_mean_size": 46.9, "mean_absolute_difference_in_changes_between_members_as_percent_of_their_mean_size": 150.0}, "rev-vdW-DF2 against r²SCAN+rVV10": {"on_each_member's_sign": {"agree": 2, "disagree": 0}, "on_each_pair's_order": {"agree": 0, "disagree": 0, "too_close_to_tell": 1}, "mean_difference": 0.0, "mean_absolute_difference_as_percent_of_the_mean_size": 25.0, "mean_absolute_difference_in_changes_between_members_as_percent_of_their_mean_size": 133.3}, "CCSD(T) on a cluster against r²SCAN+rVV10": {"on_each_member's_sign": {"agree": 1, "disagree": 1}, "on_each_pair's_order": {"agree": 1, "disagree": 0}, "mean_difference": 0.11, "mean_absolute_difference_as_percent_of_the_mean_size": 68.8, "mean_absolute_difference_in_changes_between_members_as_percent_of_their_mean_size": 200.0}, "RPBE against r²SCAN+rVV10": {"on_each_member's_sign": {"agree": 0, "disagree": 1, "too_close_to_tell": 1}, "on_each_pair's_order": {"agree": 0, "disagree": 1}, "mean_difference": 0.2, "mean_absolute_difference_as_percent_of_the_mean_size": 125.0, "mean_absolute_difference_in_changes_between_members_as_percent_of_their_mean_size": 266.7}, "ωB97M-V on a cluster against r²SCAN+rVV10": {"on_each_member's_sign": {"agree": 1, "disagree": 0, "too_close_to_tell": 1}, "on_each_pair's_order": {"agree": 1, "disagree": 0}, "mean_difference": 0.075, "mean_absolute_difference_as_percent_of_the_mean_size": 46.9, "mean_absolute_difference_in_changes_between_members_as_percent_of_their_mean_size": 116.7}}}, {"quantity": "the reaction energy, in eV", "methods_and_checks": ["Plane-wave PAW DFT on slabs in the DFT code, with no zero-point terms. A learned potential proposed the structures, r²SCAN+rVV10 converged them, and any other method is a single point on those. For five abstractions of H from silanes and germane by H or Br atoms in the gas, whose measured activation energies are 0.03 to 0.22 eV, r²SCAN+rVV10 and HSE06-D3(BJ) gave no barrier, and CCSD(T) on r²SCAN+rVV10's paths was 67% too low, so all missed our mark. The highest step of one atom's removal didn't predict the measured activation energies of eight whole etches of Si and SiO₂, and missed our mark. Three of those, all by halogens or their atoms, had a stage for which no path to a stable product was found, and the other five were off by 0.8 eV on average (about 80%). RPBE has no dispersion term, so can put a state that dispersion binds, as it does a large adsorbed molecule, far too high. The methods' agreement is therefore also counted without it. A value “on a cluster” is a hybrid's on the slab, corrected to the named method on a cluster that is cut from it, and so isn't independent of that hybrid's."], "members": [{"member": "Cl", "note": "Its own record lists a doubt.", "r²SCAN+rVV10": 1.35, "CCSD(T) on a cluster": 1.67, "HSE06-D3(BJ)": 1.38, "rev-vdW-DF2": 1.18, "RPBE": 0.45, "ωB97M-V on a cluster": 1.47}, {"member": "F", "note": "Its own record lists a doubt.", "r²SCAN+rVV10": -0.62, "CCSD(T) on a cluster": -0.45, "HSE06-D3(BJ)": -0.5, "rev-vdW-DF2": -0.95, "RPBE": -1.5, "ωB97M-V on a cluster": -0.49}], "agreement": {"margin": 0.03, "all methods but CCSD(T) on a cluster and RPBE and ωB97M-V on a cluster": {"on_each_member's_sign": {"agree": 2, "disagree": 0}, "on_each_pair's_order": {"agree": 1, "disagree": 0}}, "all methods": {"on_each_member's_sign": {"agree": 2, "disagree": 0}, "on_each_pair's_order": {"agree": 1, "disagree": 0}}, "HSE06-D3(BJ) against r²SCAN+rVV10": {"on_each_member's_sign": {"agree": 2, "disagree": 0}, "on_each_pair's_order": {"agree": 1, "disagree": 0}, "mean_difference": 0.075, "mean_absolute_difference_as_percent_of_the_mean_size": 7.6, "mean_absolute_difference_in_changes_between_members_as_percent_of_their_mean_size": 4.6}, "rev-vdW-DF2 against r²SCAN+rVV10": {"on_each_member's_sign": {"agree": 2, "disagree": 0}, "on_each_pair's_order": {"agree": 1, "disagree": 0}, "mean_difference": -0.25, "mean_absolute_difference_as_percent_of_the_mean_size": 25.4, "mean_absolute_difference_in_changes_between_members_as_percent_of_their_mean_size": 8.1}, "CCSD(T) on a cluster against r²SCAN+rVV10": {"on_each_member's_sign": {"agree": 2, "disagree": 0}, "on_each_pair's_order": {"agree": 1, "disagree": 0}, "mean_difference": 0.245, "mean_absolute_difference_as_percent_of_the_mean_size": 24.9, "mean_absolute_difference_in_changes_between_members_as_percent_of_their_mean_size": 7.6}, "RPBE against r²SCAN+rVV10": {"on_each_member's_sign": {"agree": 2, "disagree": 0}, "on_each_pair's_order": {"agree": 1, "disagree": 0}, "mean_difference": -0.89, "mean_absolute_difference_as_percent_of_the_mean_size": 90.4, "mean_absolute_difference_in_changes_between_members_as_percent_of_their_mean_size": 1.0}, "ωB97M-V on a cluster against r²SCAN+rVV10": {"on_each_member's_sign": {"agree": 2, "disagree": 0}, "on_each_pair's_order": {"agree": 1, "disagree": 0}, "mean_difference": 0.125, "mean_absolute_difference_as_percent_of_the_mean_size": 12.7, "mean_absolute_difference_in_changes_between_members_as_percent_of_their_mean_size": 0.5}}}]}